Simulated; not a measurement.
{"formula": "La2Rh3IrGe4", "space_group": "P-4m2", "property": "surface energy and work function", "of": {"face": "(1 0 1)", "terminations": ["half a plane of La, with RhIr at 0.97 Å beneath it as cut", "half a plane of La, with 2 Rh at 0.97 Å beneath it as cut"]}, "method": {"name": "r²SCAN on a slab", "program": "dft", "known_error": "In our r²SCAN tests, work functions were 0.2 eV too low on average and up to 0.7 (37 faces of 16 crystals), and five elements' mean surface energies within 21% of measurement; compounds' are untested."}, "notes": ["The surface stress is rough: in our test on one face of a metal, it went from 0.8 to 1.9 N/m with the mesh and the thickness.", "The cut leaves half of one plane on each side, and a face that ends in a whole plane can have very different values.", "The cut breaks 16.7 La–Ge (3.25 to 3.27 Å), 14.6 La–Rh (3.38 to 3.40 Å), 6.3 Rh–Ge (2.46 to 2.47 Å), 4.2 Rh–Ir (2.96 Å), 4.2 Rh–Rh (2.96 Å), 2.1 Ir–Ge (2.47 Å) and 2.1 La–Ir (3.38 Å) bonds per nm², for the two new faces together.", "The slab's two sides differ, so its energy and stress are their means, and any pair of numbers is in the order of the terminations.", "The slab is bare and stoichiometric. A learned potential (PET-OMat) chose its cut and starting positions, from which r²SCAN relaxed it, with its middle held. A reconstruction may have been missed, and no other thickness was tried.", "The values leave out spin–orbit coupling."], "structure": {"cell": {"a": 4.191, "c": 10.647}, "sites": [["La", "2g", 0, 0.5, 0.2512], ["Rh", "1a", 0, 0, 0], ["Rh", "1b", 0.5, 0.5, 0], ["Rh", "1c", 0.5, 0.5, 0.5], ["Ir", "1d", 0, 0, 0.5], ["Ge", "2g", 0, 0.5, 0.6226], ["Ge", "2g", 0, 0.5, 0.879]], "relaxed_in": "r²SCAN", "starting_structure": "a calculated one from the Materials Project", "slab": {"atoms": 30, "thickness_A": 11.7, "surface_cell": {"a": 4.19, "b": 11.44, "gamma": 90.0}}}, "values": {"mean_surface_energy_J_per_m2": 1.48, "work_function_eV": [3.09, 3.13], "mean_tensile_surface_stress_averaged_over_directions_N_per_m": 0.3, "outer_atoms_move_out_from_slab_middle_A": [{"La": -0.16}, {"La": -0.18}]}, "ground_state": {"method": "r²SCAN", "program": "dft", "energy_above_hull_meV_per_atom": 0, "magnetic_order": "none"}, "notes_on_the_results": {"notes": ["Another cut of this face gives 1.49 J/m², as the mean of its two sides."]}, "run_times": {"this_property": ["The learned potential PET-OMat, first guess at the structure, which DFT may not use (10 atoms): 14 s on 4 vCPUs (AMD EPYC).", "The learned potential PET-OMat, screening and relaxations of candidate slabs, 3 runs (at most 112 atoms): from 31 s (1 face) to 3.0 min (13 faces) on 16 vCPUs, summing to 4.5 min.", "r²SCAN relaxation in a fixed cell, 5 runs (cell with vacuum): from 19 s (10 atoms, 81 k-points, 4 steps) to 3.4 min (30 atoms, 36 k-points, 7 steps) on 16 vCPUs (Intel Xeon), summing to 9.2 min.", "r²SCAN single point (10 atoms, 169 k-points, cell with vacuum): 63 s on 4 vCPUs (Intel Xeon).", "r²SCAN single point, 8 runs: from 23 s (10 atoms, 1,183 k-points) to 2.5 min (30 atoms, 65 k-points, cell with vacuum) on 16 vCPUs (Intel Xeon), summing to 9.0 min.", "Together these used 6.2 vCPU-hours.", "These runs were for 5 cuts of its faces together."]}}